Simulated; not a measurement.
{"formula": "Ag3RuF8", "space_group": "C222", "property": "shifts of the vibrations at Γ with pressure", "method": {"name": "harmonic modes at Γ, from force constants by displacements in r²SCAN, in cells with 2% less and more volume, with the shape and atoms relaxed, in the same magnetic order", "program": "The DFT code, with our own scripts for the modes and their slopes", "known_error": "In our only test on a metal, Sb, the slope was nearly twice the measured one, while in 14 insulators without moments, half of 62 measured slopes, all under 10 cm⁻¹ per GPa, were met within 0.4."}, "notes": ["A Grüneisen parameter is −d ln ν/d ln V, and a slope is that times the frequency over the bulk modulus, both at zero pressure and 0 K.", "Under 50 cm⁻¹ neither a Grüneisen parameter nor a slope counts as a value, since a small error in the forces can change them much.", "In our tests, two codes' Grüneisen parameters differed by up to 0.15 for lines above 170 cm⁻¹, and mostly by up to 0.4 for those from 90 to 150, and none under 90 was compared. For a line near 90 cm⁻¹ that pressure softens fast, they were −5.9 and −4.4.", "In our tests on 20 non-magnetic metals in r²SCAN, 1.5 times the k-points along each axis changed the highest line's Grüneisen parameter by 3% or less in 18, and by 10 and 14% in the other two.", "The k-points can move a metal's low modes far: in our tests a denser mesh raised one by half in one metal, and made a large imaginary one real in another.", "Wavevectors q are in the reciprocal axes of the conventional cell. After ≡ comes the shortest equivalent one.", "The remaining notes are on the crystal's structure and ground state.", "Without a U, r²SCAN can turn an insulating oxide or halide with moments into a metal.", "r²SCAN can give a metal moments that are too large, or that the real one lacks, and can choose the wrong order."], "caution": "Some of these results are doubtful; see the notes after them.", "structure": {"cell": {"a": 5.62, "b": 10.863, "c": 7.105}, "sites": [["Ag", "2a", 0, 0, 0], ["Ag", "4k", 0.25, 0.25, 0.7648], ["Ru", "2d", 0, 0, 0.5], ["F", "4g", 0, 0.1938, 0], ["F", "4h", 0, 0.1752, 0.5], ["F", "8l", 0.2317, 0.0069, 0.6939]], "relaxed_in": "r²SCAN", "starting_structure": "a calculated one from the Alexandria database"}, "values": {"highest_mode_slope_cm-1_per_GPa": 8.5, "highest_mode_gruneisen_parameter": 0.21, "least_gruneisen_parameter_of_modes_from_50_cm-1": null, "modes": [{"frequency_cm-1": 11, "symmetry": "B3", "allowed_in": "Raman and infrared", "gruneisen_parameter": null, "slope_cm-1_per_GPa": null, "kinetic_energy_and_motion": "Ag 82%"}, {"frequency_cm-1": 37, "symmetry": "B2", "allowed_in": "Raman and infrared", "gruneisen_parameter": null, "slope_cm-1_per_GPa": null, "kinetic_energy_and_motion": "Ag 89%"}, {"frequency_cm-1": 38, "symmetry": "B3", "allowed_in": "Raman and infrared", "gruneisen_parameter": null, "slope_cm-1_per_GPa": null, "kinetic_energy_and_motion": "Ag 53%, F 34%"}, {"frequency_cm-1": 58, "symmetry": "B1", "allowed_in": "Raman and infrared", "gruneisen_parameter": 2.3, "slope_cm-1_per_GPa": 9.1, "kinetic_energy_and_motion": "F 96%"}, {"frequency_cm-1": 58, "symmetry": "B3", "allowed_in": "Raman and infrared", "gruneisen_parameter": 0.4, "slope_cm-1_per_GPa": 1.5, "kinetic_energy_and_motion": "Ag 45%, F 40%"}, {"frequency_cm-1": 71, "symmetry": "B2", "allowed_in": "Raman and infrared", "gruneisen_parameter": 0.8, "slope_cm-1_per_GPa": 3.5, "kinetic_energy_and_motion": "F 42%, Ag 34%, Ru 25%"}, {"frequency_cm-1": 74, "symmetry": "B3", "allowed_in": "Raman and infrared", "gruneisen_parameter": 0.9, "slope_cm-1_per_GPa": 4.7, "kinetic_energy_and_motion": "F 82%, Ag 17%"}, {"frequency_cm-1": 75, "symmetry": "B1", "allowed_in": "Raman and infrared", "gruneisen_parameter": 1.9, "slope_cm-1_per_GPa": 9.7, "kinetic_energy_and_motion": "Ag 71%, F 19%"}, {"frequency_cm-1": 85, "symmetry": "B3", "allowed_in": "Raman and infrared", "gruneisen_parameter": -2.2, "slope_cm-1_per_GPa": -12.5, "kinetic_energy_and_motion": "F 69%, Ag 31%"}, {"frequency_cm-1": 89, "symmetry": "B2", "allowed_in": "Raman and infrared", "gruneisen_parameter": -0.9, "slope_cm-1_per_GPa": -5.4, "kinetic_energy_and_motion": "F 92%"}, {"frequency_cm-1": 123, "symmetry": "B1", "allowed_in": "Raman and infrared", "gruneisen_parameter": 1.2, "slope_cm-1_per_GPa": 10.2, "kinetic_energy_and_motion": "F 90%"}, {"frequency_cm-1": 129, "symmetry": "A", "allowed_in": "Raman", "gruneisen_parameter": 2.3, "slope_cm-1_per_GPa": 19.8, "kinetic_energy_and_motion": "Ag 100%"}, {"frequency_cm-1": 133, "symmetry": "B2", "allowed_in": "Raman and infrared", "gruneisen_parameter": 1.0, "slope_cm-1_per_GPa": 9.1, "kinetic_energy_and_motion": "Ag 88%"}, {"frequency_cm-1": 136, "symmetry": "B1", "allowed_in": "Raman and infrared", "gruneisen_parameter": 0.5, "slope_cm-1_per_GPa": 4.1, "kinetic_energy_and_motion": "Ag 54%, F 33%"}, {"frequency_cm-1": 188, "symmetry": "A", "allowed_in": "Raman", "gruneisen_parameter": -0.34, "slope_cm-1_per_GPa": -4.2, "kinetic_energy_and_motion": "F 100%"}, {"frequency_cm-1": 195, "symmetry": "B3", "allowed_in": "Raman and infrared", "gruneisen_parameter": -0.11, "slope_cm-1_per_GPa": -1.5, "kinetic_energy_and_motion": "F 98%"}, {"frequency_cm-1": 209, "symmetry": "A", "allowed_in": "Raman", "gruneisen_parameter": null, "slope_cm-1_per_GPa": null, "kinetic_energy_and_motion": "F 100%"}, {"frequency_cm-1": 218, "symmetry": "B1", "allowed_in": "Raman and infrared", "gruneisen_parameter": 0.16, "slope_cm-1_per_GPa": 2.3, "kinetic_energy_and_motion": "F 96%"}, {"frequency_cm-1": 220, "symmetry": "B3", "allowed_in": "Raman and infrared", "gruneisen_parameter": -0.36, "slope_cm-1_per_GPa": -5.4, "kinetic_energy_and_motion": "F 99%"}, {"frequency_cm-1": 259, "symmetry": "B2", "allowed_in": "Raman and infrared", "gruneisen_parameter": -0.01, "slope_cm-1_per_GPa": -0.2, "kinetic_energy_and_motion": "F 76%, Ru 24%"}, {"frequency_cm-1": 260, "symmetry": "B3", "allowed_in": "Raman and infrared", "gruneisen_parameter": -0.1, "slope_cm-1_per_GPa": -1.7, "kinetic_energy_and_motion": "F 81%"}, {"frequency_cm-1": 263, "symmetry": "B1", "allowed_in": "Raman and infrared", "gruneisen_parameter": 0.65, "slope_cm-1_per_GPa": 11.5, "kinetic_energy_and_motion": "F 99%"}, {"frequency_cm-1": 279, "symmetry": "A", "allowed_in": "Raman", "gruneisen_parameter": -0.61, "slope_cm-1_per_GPa": -11.3, "kinetic_energy_and_motion": "F 100%"}, {"frequency_cm-1": 287, "symmetry": "B3", "allowed_in": "Raman and infrared", "gruneisen_parameter": 0.56, "slope_cm-1_per_GPa": 10.9, "kinetic_energy_and_motion": "F 88%"}, {"frequency_cm-1": 303, "symmetry": "B1", "allowed_in": "Raman and infrared", "gruneisen_parameter": 0.28, "slope_cm-1_per_GPa": 5.7, "kinetic_energy_and_motion": "F 84%, Ru 16%"}, {"frequency_cm-1": 320, "symmetry": "B1", "allowed_in": "Raman and infrared", "gruneisen_parameter": 1.35, "slope_cm-1_per_GPa": 28.9, "kinetic_energy_and_motion": "F 90%"}, {"frequency_cm-1": 394, "symmetry": "B2", "allowed_in": "Raman and infrared", "gruneisen_parameter": -0.03, "slope_cm-1_per_GPa": -0.7, "kinetic_energy_and_motion": "F 75%, Ag 25%"}, {"frequency_cm-1": 510, "symmetry": "A", "allowed_in": "Raman", "gruneisen_parameter": null, "slope_cm-1_per_GPa": null, "kinetic_energy_and_motion": "F 100%; stretches Ru–F"}, {"frequency_cm-1": 525, "symmetry": "B2", "allowed_in": "Raman and infrared", "gruneisen_parameter": null, "slope_cm-1_per_GPa": null, "kinetic_energy_and_motion": "F 92%; stretches Ru–F"}, {"frequency_cm-1": 554, "symmetry": "A", "allowed_in": "Raman", "gruneisen_parameter": -0.15, "slope_cm-1_per_GPa": -5.6, "kinetic_energy_and_motion": "F 100%; stretches Ru–F"}, {"frequency_cm-1": 561, "symmetry": "B2", "allowed_in": "Raman and infrared", "gruneisen_parameter": -0.21, "slope_cm-1_per_GPa": -7.9, "kinetic_energy_and_motion": "F 77%, Ru 23%; stretches Ru–F"}, {"frequency_cm-1": 592, "symmetry": "B3", "allowed_in": "Raman and infrared", "gruneisen_parameter": -0.03, "slope_cm-1_per_GPa": -1.2, "kinetic_energy_and_motion": "F 70%, Ru 30%; stretches Ru–F"}, {"frequency_cm-1": 614, "symmetry": "B1", "allowed_in": "Raman and infrared", "gruneisen_parameter": 0.21, "slope_cm-1_per_GPa": 8.5, "kinetic_energy_and_motion": "F 68%, Ru 32%; stretches Ru–F"}], "bulk_modulus_GPa": 15, "percent_change_of_axes_for_1_percent_of_volume": {"a": 0.85, "b": 0.15, "c": 0.0}}, "ground_state": {"method": "r²SCAN", "program": "dft", "energy_above_hull_meV_per_atom": 80, "magnetic_order": "antiferromagnetic"}, "notes_on_the_results": {"notes": ["The lines at 209, 510 and 525 cm⁻¹ move too unevenly on the two sides to have a single slope. Squeezing and stretching give Grüneisen parameters of −3.37 and −1.07 at 209 cm⁻¹; −1.28 and −0.41 at 510 cm⁻¹; −1.52 and −0.74 at 525 cm⁻¹. Any other figure for such a line is the mean of the two sides', and counts as no value.", "The line at 11 cm⁻¹ would turn imaginary within the range of volume, so its slope holds only close to the relaxed crystal.", "If it's really a metal, free electrons largely hide the infrared lines.", "The lowest frequency is too near zero to tell whether the crystal would distort, since for such a vibration a real one under 20 cm⁻¹ can't be told from an imaginary one.", "Its harmonic spectrum, by frozen waves, has a mode of 20i cm⁻¹ at the zone-boundary point q = (1, 0, 0) ≡ (0, 1, 0), so the crystal may distort at 0 K, and all of this is for the undistorted structure. r²SCAN can invent an imaginary mode in a magnetic metal: in our test it gave a stable ferromagnet (hcp Co) a large one, in two programs.", "The remaining notes are on the crystal's structure and ground state.", "The ground state leaves out spin–orbit coupling, which is strong on Ru, and can change or remove the moments, and with them the order and any gap."]}, "run_times": {"this_property": ["r²SCAN relaxation in a fixed cell, 8 runs (24 atoms, 210 k-points, spin-polarised): from 86 s (1 step) to 4.2 min (5 steps) on 16 vCPUs (AMD EPYC), summing to 21 min.", "r²SCAN finite-difference Γ-point phonons with their ground state, 3 runs (24 atoms, 210 k-points, spin-polarised): 2.5 to 4.8 h each on 16 vCPUs (Intel Xeon), summing to 10 h.", "Together these used 166 vCPU-hours."]}}